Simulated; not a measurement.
{"formula": "MgNiSn2", "space_group": "Cmcm", "property": "optical response and colour of a metal", "method": {"name": "r²SCAN", "program": "dft", "known_error": "In our tests on 21 metals, its reflectance near 633 nm missed the measured one by 4 percentage points in the median, but by 19 to 28 in copper, TiN and AuAl₂, and in an earlier test by 38 in VN."}, "notes": ["The spectrum is that of independent particles, without local fields or spin–orbit coupling. The free electrons' damping isn't calculated, but taken as 0.1 eV. The transitions between bands are smeared by 0.1 eV, and their lifetimes, which would smooth peaks and dips, are left out.", "A reflectance is a flat surface's at normal incidence, and the colour is that of its mirror reflection in daylight. They and ε are means over polarisations. The film is free-standing and has that mean ε, and the sunlight is AM1.5G. The sphere is far smaller than the wavelength, and a value for a range is a mean over photon energy. The dip is the lowest clear local minimum from 390 to 750 nm, and its place is only rough.", "The lowest plasmon is taken as the first energy at which ε₁ rises through zero with an ε₂ under 2, or under 5 if that zero is sharp. The strongest peak of energy loss can lie far higher. Over 8 eV ε₁ often grazes zero, so the plasmon can be many eV wide, and another zero could have counted. Its energy hasn't been tested against measurement.", "The remaining notes are on the crystal's structure and ground state.", "r²SCAN puts grey tin, the reference for Sn, about 0.1 eV per atom too far below white tin, the metal (against the real difference in Mehl et al., arXiv:2010.07168). So a metal's formation energy can be about 0.1 eV too high for each Sn atom, as our fit to measured intermetallics also finds, with a wide scatter. That changes its energy above the hull only where elemental Sn is a competing phase."], "caution": "The crystal's structure or ground state is in some doubt; see the notes after the results.", "values": {"unscreened_plasma_energy_of_free_electrons_eV": 5.04, "least_unscreened_plasma_energy_over_polarisations_eV": 4.62, "polarisation_of_plasmon_and_onset": "along b", "lowest_plasmon_eV": 14.19, "interband_onset_eV": null, "reflectance_percent": {"450 nm": 58, "550 nm": 60, "633 nm": 62, "650 nm": 63}, "permittivity_at_633_nm": {"ε1": -6.9, "ε2": 25}, "dip_in_reflectance": {"wavelength_nm": 420, "reflectance_percent": 57}, "interband_ε2": {"0.5 eV": 51, "0.75 eV": 55, "1 eV": 56, "1.25 eV": 38, "1.5 eV": 33, "2 eV": 24, "3 eV": 19, "5 eV": 7.2}, "plasmonic_quality_−ε1/ε2_at_633_nm": 0.27, "colour_CIELAB": {"L*": 82, "a*": 1, "b*": 2, "C*": 2}, "sunlight_absorbed_by_an_opaque_piece_percent": 35, "daylight_through_a_10_nm_film_percent": 19, "width_of_hyperbolic_range_eV": 0.0, "absorption_of_a_small_sphere_in_water_um2_per_um3": {"400 to 700 nm": 12, "700 to 1350 nm": 3.9}, "mean_interband_ε2_from_800_to_2500_nm": 47}, "structure": {"cell": {"a": 4.023, "b": 10.053, "c": 7.803}, "sites": [["Mg", "4c", 0, 0.063, 0.25], ["Ni", "4c", 0, 0.7837, 0.25], ["Sn", "8f", 0, 0.3563, 0.0468]], "relaxed_in": "r²SCAN", "starting_structure": "a guess, made by putting other elements into a known structure and scaling its cell"}, "ground_state": {"method": "r²SCAN", "program": "dft", "energy_above_hull_meV_per_atom": 90, "magnetic_order": "none"}, "notes_on_the_results": {"notes": ["The free electrons' plasma energy is 5.04 eV (4.6 along a, 5.3 along b and 5.2 along c). The plasmon is given for light polarised along b, where the crystal conducts best. That polarisation's ε₁ first rises through zero at 0.66 eV, but with an ε₂ of 60 that is too damped to count as a plasmon. The lowest zero that is sharp, or has little loss, is the plasmon at 14.19 eV.", "Up to 8 eV, the mean ε₂ of the transitions between bands has a local peak of 56 at 0.9 eV. For light polarised along b, the ε₂ of the transitions between bands is already over 1 at 0.3 eV, the lowest energy that is looked at, so no onset is given. A clear window, in which it stays under 1 just above the plasmon, is looked for only where the plasmon lies under 5 eV.", "At 633 nm, by axis, ε is −0.27 + 24i along a, −16 + 29i along b and −4.0 + 23i along c. Depending on the polarisation, it reflects 57% along a, 71% along b and 59% along c, a contrast of 14 points.", "The absorption of a small sphere of it in water has no strong, clear peak between 0.5 and 5 eV, but rises to 61 μm² per μm³ by 5 eV. The sphere's plasmon needs ε₁ near −3.5 and a small ε₂.", "From 0.67 eV to 0.92 eV, ε₁ is negative for one polarisation and positive for another, and that is the widest of several such stretches. But to count as hyperbolic it has to be larger in size than ε₂ in both, and no such range is 0.05 eV wide. Within that stretch it comes nearest at 0.76 eV, where ε is −15 + 58i along a, 13 + 69i along b and −20 + 55i along c.", "The remaining notes are on the crystal's structure and ground state.", "Learned potentials relaxed some other structures of this formula and put them higher, and DFT didn't calculate them, so one may still be lower."]}, "run_times": {"this_property": ["r²SCAN single point with independent-particle optics (8 atoms, 432 k-points, 216-point k-mesh for the optics, 114 bands, k·p interpolation between the k-points): 1.9 min on 4 vCPUs (AMD EPYC)."]}}